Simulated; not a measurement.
{"formula": "BaS", "space_group": "Fm-3m", "property": "point defect", "of": {"defect": "P on S's site"}, "method": {"name": "r²SCAN+rVV10 supercell at one k-point, searched from several starting structures in PBEsol, corrected for its size, and set against HSE06's band edges", "program": "VASP 6.6.1, with our DFT code for the band edges and the permittivity, and pydefect 0.10.1 for the correction", "known_error": "Twenty-four acceptors' levels were 0.26 eV from measured ones on average, and mostly too deep; formation energies were 0.5 eV off for Schottky and Frenkel pairs, nearly all in halides, and a like calculation of neutral oxygen vacancies was 0.8 eV off."}, "notes": ["Charges from +3 to −1 were calculated, in a supercell of 54 atoms whose images lie 13.6 Å apart. There, at one mean-value k-point, away from Γ, VASP relaxed 18 defect structures with PBEsol, and then, with r²SCAN+rVV10, the best at each charge that the defect held. A relaxation stops, often at its first step in the second functional, once it is predicted to gain under 4 meV more in the first or 8 meV in the second, and that gain is counted. One that runs out of steps may have up to 50 meV left. The size correction (after Kumagai and Oba) uses a static permittivity of 12.7.", "The remaining notes are on the crystal's structure and ground state.", "The gap in r²SCAN+rVV10 is typically 20 to 30% too narrow, by our tests."], "values": {"host_band_gap_eV": 3.12, "stable_charges": [3, 0, -1], "further_charges_may_be_stable": true, "transition_levels": [{"charges": "+3/0", "above_valence_band_eV": 0.79, "below_conduction_band_eV": 2.33}, {"charges": "0/-1", "above_valence_band_eV": 1.69, "below_conduction_band_eV": 1.43}], "formation_energy_with_fermi_level_at_valence_band_top_eV": {"+3": -1.2, "+2": 0.58, "+1": 0.44, "0": 1.17, "-1": 2.86}, "formation_energy_with_fermi_level_in_mid_gap_eV": 1.17, "growth_for_these_energies": {"favours_the_defect": "most", "chemical_potentials_from_elements_at_0_K_eV": {"P": -0.83, "S": -3.24}, "in_equilibrium_with": ["solid Ba₅P₄ from the Materials Project", "solid Ba₃P₄ from the Materials Project"]}, "unpaired_electrons": {"+3": 0, "0": 1, "-1": 0}, "capture_of_a_carrier": {"charge_before": -1, "captures": "hole", "zero_phonon_line_eV": 1.69, "relaxation_energy_eV": 0.47, "mean_phonon_energy_meV": 21, "huang_rhys_factor": 22.3, "classical_barrier_to_nonradiative_capture_eV": 0.79, "emission_peak_if_radiative_eV": 1.22, "emission_width_at_300_K_eV": 0.38}}, "structure": {"cell": {"a": 6.392}, "sites": [["Ba", "4a", 0, 0, 0], ["S", "4b", 0.5, 0.5, 0.5]], "relaxed_in": "r²SCAN+rVV10", "starting_structure": "a measured one from the Crystallography Open Database"}, "ground_state": {"method": "r²SCAN+rVV10", "program": "our DFT code", "energy_above_hull_meV_per_atom": 0, "magnetic_order": "none"}, "notes_on_the_results": {"notes": ["Aligned by the mean electrostatic potential, HSE06's valence-band top lies 0.40 eV below r²SCAN+rVV10's, and its conduction-band bottom 0.31 eV above r²SCAN+rVV10's, whose gap is 2.41 eV with the supercell's settings. Unless it is said below, a deep level stays put while those edges move, so its depth changes by that edge's shift.", "The level (+3/0) takes more than one electron at once (negative U), and there the charge +2 lies 0.99 eV higher and +1 lies 0.06 eV higher.", "At a charge of −1, it has 6 Ba at 3.16 Å, where S had 6 Ba at 3.20 Å. At a charge of 0, with one unpaired electron and 72% of the atoms' spin on one P, it has 6 Ba at 3.21 to 3.25 Å, where S had 6 Ba at 3.20 Å. At a charge of +3, it has 2 S at 2.16 Å and 3 Ba at 2.96 to 3.17 Å, where S had 6 Ba at 3.20 Å (of which 3 Ba are now 5.08 to 5.53 Å away), and lies 2.6 Å off the site, and one Ba atom has moved 0.8 Å away from the defect's site.", "At a charge of −1 the defect can capture a hole from the valence-band top, which frees 1.69 eV. The atoms then move, by 2.4 amu^½ Å in mass-weighted distance, and give 0.47 eV to phonons, so the emission peaks at 1.22 eV. Of that relaxation, 0.25 eV is the correction for the cell's size, mostly for the ions' polarisation beyond it. The motion and its forces are only those within the cell. By the forces that set off that motion, the phonons' mean energy is 21 meV, and so the Huang–Rhys factor is 22. That makes the band 0.24 eV wide at half its height in the cold, and 0.38 eV at 300 K. The two states' parabolas cross 0.79 eV up, which is the classical barrier to capture without light. Any error in HSE06's gap passes into these energies. Stiff modes rule the phonons' mean energy, so the Huang–Rhys factor is a lower bound. In our tests in GaN, this method's emission peaks were 0.15 to 0.9 eV too low.", "With the Fermi level less than 0.40 eV above the valence-band top, or less than 0.26 eV below the conduction-band bottom, its energy is below zero, so it would form until it had pushed the Fermi level back.", "At a charge of +3 it has moved so far that it is really an interstitial beside a vacancy. Only the nearest neighbours are listed, so longer bonds may be left out. HSE06 often makes so wide a gap too narrow, by a few tenths of an eV or, in the widest, by over 2 eV, so levels may lie further from one edge or both than is given, and one just inside the true gap may be missed. The edges' error also passes into the formation energies of charged states, and of those with a shallow or localised carrier."]}, "run_times": {"this_property": ["Our DFT code, r²SCAN single point, 2 runs (2 atoms): 4 s (5×5×5 k-mesh) and 4 s (8×8×8 k-mesh) on 4 vCPUs (AMD EPYC).", "Our DFT code, r²SCAN single point with band energies, 3 runs (2 atoms, 5×5×5 k-mesh): from 3 s (bands at 6 k-points) to 5 s (bands at 47 k-points) on 4 vCPUs (AMD EPYC), summing to 12 s.", "Our DFT code, HSE06 single point with band energies (2 atoms, 5×5×5 k-mesh, bands at 2 k-points): 10 s on 16 vCPUs (Intel Xeon).", "Our DFT code, r²SCAN single point with band energies (2 atoms, 7×7×7 k-mesh, bands at 4 k-points): 4 s on 4 vCPUs (Intel Xeon).", "Our DFT code, r²SCAN DFPT Γ-point phonons, permittivity and Born charges with their ground state (2 atoms, 6×6×6 k-mesh, further k-points of its own for the field's response): 11 s on 4 vCPUs (Intel Xeon).", "pydefect, finite-size charge corrections, 21 runs: 1 to 2 s each on 4 vCPUs, summing to 39 s.", "Its runs, timed or not, include those on the perfect crystal, and any on an element, but not those behind its hull of competing phases."]}}